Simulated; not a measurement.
{"formula": "CrSn(SO4)2", "space_group": "C2/m", "property": "electric field gradients and quadrupole couplings", "method": {"name": "r²SCAN+U (U = 1 eV on Cr)", "program": "dft", "known_error": "In our tests on 74 crystals, none a known magnet or with a U, 83 quadrupole couplings lay typically 10% from the measured ones, but small ones can be far off, and in four salts with nearly degenerate d orbitals Fe's Mössbauer splittings were mostly 1.6 to 3 times too large."}, "notes": ["The gradients are for atoms at rest. Vzz is the tensor's principal value of largest size. A coupling is the size of eQVzz/h, for the isotope's tabulated quadrupole moment Q (Stone, IAEA, INDC(NDS)-0833, 2021). A site's number counts its element's sites in the structure's order.", "Spin–orbit coupling is left out, which can move the gradients at and beside Sn. In our tests it moved some heavy elements' by next to nothing, and Bi's in Bi₂Se₃ by over half.", "The gradients are those of the magnetic state, whose order, uneven filling of the orbitals or slight distortion can give a site a gradient or an asymmetry that the structure's symmetry forbids. Where it makes a site's atoms differ, the largest is given. An NQR line leaves out the hyperfine field of that order, which would split it.", "The remaining notes are on the crystal's structure and ground state.", "In our tests on oxides, the gap in r²SCAN with a U missed measured ones by 0.5 eV on average, and was about as often too wide as too narrow.", "r²SCAN+U can choose the wrong magnetic order, or give one to a crystal that really has none."], "caution": "The crystal's structure or ground state is in some doubt; see the notes after the results.", "structure": {"cell": {"a": 8.439, "b": 5.21, "c": 7.381, "beta": 91.99}, "sites": [["Cr", "2a", 0, 0, 0], ["Sn", "2c", 0, 0, 0.5], ["S", "4i", 0.3705, 0, 0.7748], ["O", "4i", 0.26, 0, 0.9194], ["O", "4i", 0.2975, 0, 0.59], ["O", "8j", 0.0241, 0.2663, 0.2109]], "relaxed_in": "r²SCAN+U (U = 1 eV on Cr)", "starting_structure": "a calculated one from the Alexandria database"}, "values": {"sites": {"Cr": {"Vzz_1e21_V_per_m2": -9.37, "asymmetry": 0.11, "isotope": "53Cr", "quadrupole_coupling_size_MHz": 34.0, "highest_NQR_line_MHz": 17.0}, "Sn": {"Vzz_1e21_V_per_m2": -6.32, "asymmetry": 0.35}, "S": {"Vzz_1e21_V_per_m2": -2.46, "asymmetry": 0.54, "isotope": "33S", "quadrupole_coupling_size_MHz": 4.13, "highest_NQR_line_MHz": 2.16}, "O1": {"Vzz_1e21_V_per_m2": 13.3, "asymmetry": 0.14, "Vzz_axis": "towards a neighbouring S", "isotope": "17O", "quadrupole_coupling_size_MHz": 8.24, "highest_NQR_line_MHz": 2.46}, "O2": {"Vzz_1e21_V_per_m2": 13.3, "asymmetry": 0.21, "Vzz_axis": "towards a neighbouring S", "isotope": "17O", "quadrupole_coupling_size_MHz": 8.2, "highest_NQR_line_MHz": 2.44}, "O3": {"Vzz_1e21_V_per_m2": 13.8, "asymmetry": 0.29, "Vzz_axis": "towards a neighbouring S", "isotope": "17O", "quadrupole_coupling_size_MHz": 8.54, "highest_NQR_line_MHz": 2.52}}}, "ground_state": {"method": "r²SCAN+U", "program": "dft", "energy_above_hull_meV_per_atom": 171, "magnetic_order": "antiferromagnetic"}, "notes_on_the_results": {"notes": ["By Löwdin's projections, O1's p orbital along the axis of Vzz holds 1.46 electrons, and the two across it 1.77 each on average; O2's p orbital along the axis of Vzz holds 1.44 electrons, and the two across it 1.78 each on average; O3's p orbital along the axis of Vzz holds 1.45 electrons, and the two across it 1.79 each on average. These counts move charge from anions to cations, so they compare only between sites with like neighbours, and to about 0.03 electron. In our tests such counts followed large changes of a gradient, but not always those of about 10%.", "The remaining notes are on the crystal's structure and ground state.", "The electrons with a U may settle in several states, and this is the lowest that a search found in this cell."]}, "run_times": {"this_property": ["r²SCAN+U single point with electric field gradients (24 atoms, 128 k-points, spin-polarised): 29 s on 16 vCPUs (AMD EPYC).", "r²SCAN+U single point (24 atoms, 128 k-points, spin-polarised): 33 s on 16 vCPUs (AMD EPYC).", "Together these used 17 vCPU-minutes."]}}